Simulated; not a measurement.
{"material": "amorphous Hf₆₃Si₃₇ oxide", "family": "amorphous high-κ oxides", "design": {"base": "Hf", "second": "Si", "second_percent": 37, "third": null, "third_percent": 0, "fourth": null, "fourth_percent": 0, "nitrogen": 0}, "nominal_atomic_percent": {"Hf": 21.0, "O": 66.67, "Si": 12.33}, "method": "One cell of this glass, which learned potentials quenched from the melt and DFT then relaxed. One cell's values scatter about the glass's. Springs kept the hot anions from pairing. So fast a quench leaves more disorder than a real glass has, and the composition may really crystallise or unmix. VASP then calculated the cells in r²SCAN+rVV10 at one k-point, without spin. A learned potential proposes how the ions follow a strain or a field, and directions in which it slides are pinned. That can leave one cell's modulus a fifth too high. The moduli are Voigt's averages, an upper bound. Neighbours are counted within 1.32 times the cation's usual distance to its three nearest anions, and their means are over the cations. The mean bond length averages each kind of bond's median. The formation energy is from the elements' crystals and molecules, with no correction. The electrons' responses are plain r²SCAN's. The spectrum is of independent electrons on a finer mesh, with the empty bands raised by HSE06's shift. Tauc's line is fitted where α is 30,000 to 200,000 per cm, and no gap is given where it ends well below the cells' lowest transitions. The index is at 633 nm, from ε∞ in a finite field, with that spectrum's dispersion.", "check_against_measurements": {"summary": "Against measurements on dense films and bulk glasses of oxides and oxynitrides, this method's mean error, and its root-mean-square error in a change, were: density 1% low and 5% (45 cases); Young's modulus 18% low and 21% (29 cases); index 1% high and 3% (34 cases); dielectric constant κ 3% low and 37% (76 cases); Tauc gap 13% low and 23% (31 cases, and 1 with no value). Over amorphous materials of all sorts, they were 1% high and 2% for 50 bond lengths, and 1% high and 13% for 53 coordination numbers. No formation energy or thermal conductivity was compared.", "properties": {"density": {"bar": "met", "least_change_taken_as_resolved": "12%"}, "Young's modulus": {"bar": "missed, with an error in a change of 21% (23% among films), against a bar of 11% and 64% for predicting no change", "least_change_taken_as_resolved": "26%"}, "refractive index": {"bar": "missed, with an error in a change of 4.1% among films, against a bar of 3.5% and 19% for predicting no change", "least_change_taken_as_resolved": "7%"}, "dielectric constant κ": {"bar": "missed, with an error in a change of 37% (45% among films), against a bar of 15% and 90% for predicting no change", "least_change_taken_as_resolved": "57%"}, "Tauc gap": {"bar": "missed, with an error in a change of 23%, against a bar of 9% and 39% for predicting no change", "least_change_taken_as_resolved": "26%"}, "mean bond length": {"bar": "missed, with an error in a change of 2.7% among films, against a bar of 2% and 22% for predicting no change", "least_change_taken_as_resolved": "4%"}, "mean coordination number": {"bar": "missed, with an error in a change of 13% (15% among films), against a bar of 10% and 69% for predicting no change", "least_change_taken_as_resolved": "17%"}}}, "atoms_in_the_cell": {"Hf": 21, "O": 66, "Si": 12}, "density_g_per_cm3": 6.589, "youngs_modulus_gpa": 112.819, "mean_coordination": 5.364, "mean_bond_length_angstrom": 1.971, "formation_energy_ev_per_atom": -3.406, "static_dielectric_constant": 11.517, "refractive_index": 1.86, "tauc_gap_ev": 5.736, "bulk_modulus_gpa": 81.864, "shear_modulus_gpa": 44.406, "electronic_dielectric_constant": 3.378, "hse06_gap_between_levels_at_gamma_ev": 5.752, "failures": [], "structure_from_the_learned_potential": {"cubic_cell_side_angstrom": 10.934, "positions_angstrom": {"Hf": [[8.782, 5.418, 9.858], [4.609, 1.126, 3.586], [1.597, 6.737, 5.017], [10.449, 6.916, 7.577], [5.9, 3.954, 10.737], [0.6, 3.954, 7.376], [6.076, 10.092, 6.325], [8.151, 5.298, 5.052], [2.934, 0.563, 0.328], [7.566, 6.493, 2.129], [7.401, 10.01, 1.867], [8.611, 2.014, 0.884], [0.574, 9.963, 8.217], [7.981, 8.88, 8.897], [10.246, 8.212, 0.35], [3.316, 8.382, 7.693], [6.246, 6.154, 7.609], [10.123, 2.448, 4.044], [6.568, 2.844, 7.613], [3.558, 0.832, 6.72], [8.905, 8.499, 5.349]], "O": [[4.391, 10.8, 5.099], [5.655, 1.272, 6.791], [8.176, 2.366, 2.969], [6.03, 0.011, 2.826], [10.29, 2.798, 1.893], [10.78, 8.037, 5.251], [4.067, 4.022, 9.99], [8.178, 3.872, 0.146], [6.143, 2.927, 1.513], [0.503, 2.91, 8.991], [0.09, 9.411, 10.033], [3.494, 7.582, 5.486], [4.844, 6.875, 3.244], [3.18, 2.153, 5.007], [10.399, 0.442, 7.419], [0.9, 4.772, 1.143], [2.168, 10.387, 7.089], [2.492, 4.868, 4.824], [9.701, 4.366, 4.412], [6.8, 8.376, 7.277], [4.936, 4.278, 7.532], [5.924, 8.735, 4.838], [9.889, 4.907, 8.195], [5.922, 6.26, 5.566], [5.824, 5.731, 1.02], [2.807, 8.733, 9.581], [7.123, 4.767, 3.261], [0.488, 5.695, 6.292], [8.147, 10.465, 6.249], [7.574, 6.92, 9.17], [1.486, 0.541, 9.639], [10.85, 0.49, 3.716], [3.272, 5.546, 1.67], [1.427, 2.245, 0.466], [2.442, 9.762, 1.02], [1.277, 6.628, 3.086], [4.528, 9.961, 7.558], [6.903, 4.639, 9.08], [3.448, 1.334, 2.022], [6.723, 8.18, 1.824], [6.113, 2.178, 9.592], [8.722, 9.662, 3.62], [9.924, 1.46, 10.463], [7.347, 4.319, 6.546], [8.303, 7.05, 3.915], [1.455, 3.064, 3.155], [10.24, 6.905, 9.608], [8.196, 1.755, 7.897], [3.286, 2.315, 8.037], [8.707, 6.708, 6.437], [0.794, 2.916, 5.595], [9.176, 0.185, 1.746], [7.137, 0.579, 0.374], [9.038, 6.406, 0.84], [9.633, 8.837, 7.682], [6.799, 10.506, 8.937], [4.114, 7.787, 0.769], [8.44, 9.042, 10.896], [10.735, 9.074, 2.111], [1.288, 7.969, 7.511], [1.53, 7.283, 0.574], [5.736, 2.683, 4.087], [2.304, 4.725, 8.001], [4.644, 0.203, 10.414], [9.081, 1.843, 5.535], [4.562, 6.941, 8.151]], "Si": [[8.977, 0.879, 6.805], [6.15, 0.586, 10.009], [2.726, 8.412, 0.205], [4.552, 6.543, 1.688], [0.487, 1.75, 10.039], [2.116, 3.327, 4.666], [10.07, 10.327, 2.868], [5.04, 7.382, 4.789], [3.621, 3.874, 8.409], [0.869, 3.244, 1.648], [6.771, 3.187, 2.995], [1.734, 6.053, 1.67]]}}, "structure_relaxed_by_dft": {"cubic_cell_side_angstrom": 10.902, "positions_angstrom": {"Hf": [[8.749, 5.43, 9.814], [4.586, 1.08, 3.542], [1.545, 6.697, 4.992], [10.421, 6.885, 7.446], [5.922, 3.906, 10.736], [0.824, 3.926, 7.46], [6.069, 10.118, 6.41], [8.151, 5.243, 5.01], [2.922, 0.537, 0.283], [7.616, 6.394, 2.109], [7.397, 9.903, 1.892], [8.559, 1.975, 0.902], [0.554, 9.934, 8.111], [8.101, 8.745, 8.943], [10.253, 8.233, 0.368], [3.306, 8.348, 7.617], [6.283, 6.111, 7.543], [10.131, 2.479, 4.034], [6.588, 2.856, 7.651], [3.502, 0.891, 6.676], [8.692, 8.462, 5.445]], "O": [[4.425, 10.815, 5.142], [5.521, 1.311, 6.964], [8.177, 2.351, 2.99], [5.978, 10.841, 2.793], [10.249, 2.772, 1.867], [10.616, 7.844, 5.303], [4.083, 3.864, 9.953], [8.146, 3.897, 0.206], [6.144, 2.849, 1.526], [0.434, 2.978, 9.102], [0.029, 9.441, 9.944], [3.454, 7.573, 5.454], [4.786, 6.916, 3.228], [3.159, 2.114, 4.928], [10.411, 0.512, 7.332], [0.926, 4.722, 1.081], [2.169, 10.361, 7.008], [2.525, 4.854, 4.807], [9.732, 4.422, 4.281], [7.015, 8.395, 7.151], [4.928, 4.292, 7.531], [5.905, 8.739, 4.896], [10.023, 4.963, 8.29], [5.89, 6.243, 5.528], [5.833, 5.67, 1.042], [2.756, 8.684, 9.505], [7.077, 4.712, 3.265], [0.531, 5.579, 6.28], [8.106, 10.553, 6.152], [7.385, 6.89, 9.222], [1.497, 0.557, 9.538], [10.805, 0.495, 3.795], [3.285, 5.531, 1.649], [1.407, 2.152, 0.487], [2.447, 9.7, 0.993], [1.25, 6.572, 3.051], [4.502, 9.926, 7.574], [6.934, 4.571, 9.041], [3.432, 1.322, 1.97], [6.723, 8.058, 1.827], [6.206, 2.134, 9.624], [8.697, 9.574, 3.658], [9.866, 1.367, 10.449], [7.311, 4.283, 6.501], [8.214, 6.997, 3.932], [1.434, 3.066, 3.141], [9.86, 7.18, 9.434], [8.183, 1.739, 7.899], [2.905, 2.602, 7.739], [8.601, 6.587, 6.5], [0.81, 2.933, 5.598], [9.124, 0.198, 1.828], [7.108, 0.494, 0.407], [9.126, 6.391, 0.825], [9.619, 8.869, 7.516], [6.845, 10.381, 8.915], [4.139, 7.734, 0.688], [8.426, 9.033, 0.065], [10.724, 9.093, 2.121], [1.281, 7.945, 7.43], [1.516, 7.241, 0.531], [5.736, 2.593, 4.115], [2.332, 4.998, 8.196], [4.625, 0.21, 10.292], [9.036, 1.994, 5.541], [4.635, 6.988, 8.051]], "Si": [[8.973, 0.945, 6.748], [6.177, 0.518, 9.97], [2.737, 8.357, 0.158], [4.574, 6.532, 1.675], [0.454, 1.709, 10.017], [2.112, 3.32, 4.645], [10.029, 10.299, 2.938], [5.013, 7.387, 4.776], [3.585, 3.983, 8.39], [0.863, 3.206, 1.623], [6.755, 3.125, 3.018], [1.738, 6.007, 1.639]]}}, "run_times": ["melt and quench on the learned potential PET-MAD-S 1.6 (with VASP's single points, to correct its pressure), 6 runs (99 to 102 atoms): 6,212 to 6,735 s each on 4 vCPUs (AMD EPYC).", "r²SCAN+rVV10 relaxation in VASP, 6 runs (99 to 102 atoms): 261 to 898 s each on 16 vCPUs (AMD EPYC, Intel Xeon).", "r²SCAN response to a field in VASP, 4 runs (99 to 102 atoms): 1,062 to 1,777 s each on 16 vCPUs (AMD EPYC).", "r²SCAN+rVV10 force constants in VASP, 4 runs (99 to 102 atoms): 595 to 859 s each on 16 vCPUs (AMD EPYC, Intel Xeon).", "r²SCAN+rVV10 elastic constants in VASP, 6 runs (99 to 102 atoms): 763 to 1,126 s each on 16 vCPUs (AMD EPYC, Intel Xeon).", "HSE06 levels in VASP, 4 runs (99 to 102 atoms): 181 to 323 s each on 16 vCPUs (AMD EPYC).", "r²SCAN optical spectrum in VASP, 4 runs (99 to 102 atoms): 579 to 737 s each on 16 vCPUs (AMD EPYC)."]}